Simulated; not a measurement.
{"formula": "MgHg2Se2S", "space_group": "Cmc2_1", "property": "band gap", "method": {"name": "HSE06, without phonons or spin–orbit coupling, but for the values that name the coupling", "program": "dft", "known_error": "In our tests on 150 semiconductors to which it gave 1 to 4 eV, HSE06 missed the measured gap by 0.3 eV on average, and was up to about 1 eV too narrow in ionic ones."}, "notes": ["The change that spin–orbit coupling makes to the gap is from HSE06 made self-consistent with it.", "In our tests on 16 gaps under 4 eV, HSE06 with the coupling was 0.2 eV narrower than measured on average, and it can be 1 eV narrower in an ionic crystal."], "structure": {"cell": {"a": 12.689, "b": 7.304, "c": 6.915}, "sites": [["Mg", "4a", 0, 0.1529, 0], ["Hg", "8b", 0.1619, 0.3232, 0.4789], ["Se", "8b", 0.1591, 0.3288, 0.8652], ["S", "4a", 0, 0.1498, 0.3524]], "relaxed_in": "r²SCAN+rVV10", "starting_structure": "a calculated one from the Alexandria database"}, "values": {"band_gap_eV": 1.28, "gap_type": "direct", "valence_top_at": "Γ", "conduction_bottom_at": "Γ", "least_direct_gap_eV": 1.28, "band_gap_with_spin_orbit_eV": 1.21, "least_direct_gap_with_spin_orbit_eV": 1.21}, "ground_state": {"method": "r²SCAN+rVV10", "program": "dft", "energy_above_hull_meV_per_atom": 85, "band_gap_eV": 0.76, "band_gap_with_spin_orbit_eV": 0.71, "magnetic_order": "none"}, "run_times": {"this_property": ["HSE06 single point with band energies (12 atoms, 60 k-points, bands at 1 k-point): 43 s on 16 vCPUs (AMD EPYC).", "HSE06 single point (12 atoms, 3×3×3 k-mesh): 16 s on 16 vCPUs (AMD EPYC).", "HSE06+SOC single point (12 atoms, 3×3×3 k-mesh): 2.5 min on 16 vCPUs (Intel Xeon).", "Together these used 56 vCPU-minutes."]}}